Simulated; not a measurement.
{"formula": "NiCu5Al2", "space_group": "P4/mmm", "property": "Bader charges", "method": {"name": "r²SCAN, with Bader's analysis of the density", "program": "our DFT code", "known_error": "In our tests on over 100 crystals, our DFT code's and VASP's mean charges of an element differed by 0.01 e in the median, and by about 0.3 e at most, in perchlorates, where our DFT code's match a calculation with all the electrons."}, "notes": ["Sites are numbered by element in the order of the structure's list, and are given only where an element's atoms differ by 0.05 e or more.", "A Bader charge is not an oxidation state: in a salt it's usually smaller, and in an alloy it also counts how the atoms share the space.", "Our own script averages the atoms' charges, and gives any maximum of the density on a bond between two like atoms of a non-metal or metalloid to those atoms.", "Electrons between the atoms, as in an electride, count as an atom's unless the density has a maximum there."], "caution": "The crystal's structure or ground state is in some doubt; see the notes after the results.", "values": {"mean_charges_e": {"Ni": -0.81, "Cu": -0.53, "Al": 1.73}, "charges_of_unlike_sites_e": {"Cu1": -0.68, "Cu2": -0.49, "Al1": 1.7, "Al2": 1.76}, "mean_basin_volumes_Å3": {"Ni": 14.3, "Cu": 13.4, "Al": 6.6}}, "structure": {"cell": {"a": 3.554, "c": 7.503}, "sites": [["Ni", "1a", 0, 0, 0], ["Cu", "1d", 0.5, 0.5, 0.5], ["Cu", "4i", 0, 0.5, 0.2491], ["Al", "1b", 0, 0, 0.5], ["Al", "1c", 0.5, 0.5, 0]], "relaxed_in": "r²SCAN", "starting_structure": "a calculated one from the Open Quantum Materials Database"}, "ground_state": {"method": "r²SCAN", "program": "our DFT code", "energy_above_hull_meV_per_atom": 41, "magnetic_order": "none"}, "notes_on_the_results": {"notes": ["The remaining notes are on the crystal's structure and ground state.", "The crystal's relaxation moved far from the starting structure."]}, "run_times": {"this_property": ["Our DFT code, r²SCAN single point with Bader charges (8 atoms, 968 k-points): 36 s on 4 vCPUs (Intel Xeon)."]}}